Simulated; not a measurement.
{"formula": "GdAlO3", "space_group": "Pnma", "property": "lattice thermal conductivity", "of": {"temperature_K": 600}, "method": {"name": "the phonons' Boltzmann equation with three-phonon, four-phonon and isotope scattering but none by spins, and wave-like tunnelling between branches, on forces from r²SCAN", "program": "The DFT code, phono3py 4.13 and FourPhonon 1.3, with our own scripts for the force constants", "known_error": "In our test of r²SCAN near 300 K on 44 crystals that are bonded in three dimensions, it lay typically 13% above single crystals' measured values and 50% above polycrystals', and one in ten was off by a factor of 2. None of those was a metal or a magnet, or held hydrogen."}, "notes": ["The conductivity is a mean over directions, for the perfect lattice as it is at 0 K, whether or not that survives to this temperature.", "The force constants were fitted to the forces in 70 randomly displaced supercells, with Born charges found by perturbation theory with PBEsol, on the crystal as relaxed in that.", "The forces are those of its antiferromagnetic order at 0 K. Heat that the spins carry is left out, and so is their scattering of phonons. In our test at 300 K, MnF₂, MnO and MnTe, and NiO and Fe₂O₃ with a U, came out at 0.7 to 1.4 times their measured conductivities, but Cr₂O₃ at 3.4 times.", "The strongest bonds set the cubic forces' share, which says little of a loosely held atom.", "The carriers' medians are weighted by the heat that each mode carries, and that of the free path needn't be the product of the other two. These medians follow whichever modes still carry the heat, so more scattering can raise them.", "Branches are counted from the lowest at each wavevector.", "The phonons' mesh has 315 wavevectors, and a listed mode's share of the heat is that of all its equivalent wavevectors together. The modes nearest Γ also stand for the longer waves that the mesh misses, so their shares, and those of the lowest frequencies, depend on the mesh.", "Tunnelling between branches is in the conductivity, and is left out of the shares of the heat and of the medians. Tunnelling isn't calculated again for any figure in grains, with one isotope or without four-phonon scattering.", "The grains' walls are taken to scatter every phonon.", "The heat capacity and the diffusivity too are the vibrations' alone.", "Wavevectors q are in the reciprocal axes of the conventional cell.", "The remaining notes are on the crystal's structure and ground state.", "The gap in r²SCAN is typically 20 to 30% too narrow, by our tests.", "r²SCAN can choose the wrong magnetic order, or give one to a crystal that really has none."], "values": {"conductivity_W_per_m_K": 5.0, "conductivity_by_axis_W_per_m_K": {"a": 4.6, "b": 5.1, "c": 5.5}, "isotopically_pure_conductivity_W_per_m_K": 5.1, "conductivity_in_100_nm_grains_W_per_m_K": 3.9, "lattice_thermal_diffusivity_mm2_per_s": 1.4, "isochoric_heat_capacity_MJ_per_m3_K": 3.67, "heat_carriers": {"median_free_path_nm": 27, "median_speed_km_per_s": 3.2, "median_lifetime_ps": 8.0, "percent_of_heat_capacity_that_carries_half_the_heat": 0.46}, "frequency_below_which_heat_is_carried_cm-1": {"50%": 71, "90%": 457}, "percent_of_heat_by_frequency_cm-1": {"0 to 100": 69, "100 to 200": 5, "200 to 300": 6, "300 to 400": 6, "400 to 500": 6, "500 to 600": 5, "over 600": 2}, "percent_of_heat_by_branch": {"1": 19, "2": 29, "3": 21, "4": 1, "5": 1, "6": 1, "7 to 60": 28}, "modes_that_carry_the_most_heat": [{"branch": 3, "at": "q = (0, 0, 1/9)", "equivalent_wavevectors": 2, "frequency_cm-1": 50, "speed_km_per_s": 6.7, "lifetime_ps": 33, "percent_of_heat": 6.5}, {"branch": 2, "at": "q = (1/7, 0, 0)", "equivalent_wavevectors": 2, "frequency_cm-1": 41, "speed_km_per_s": 4.2, "lifetime_ps": 35, "percent_of_heat": 4.0}, {"branch": 3, "at": "q = (0, 1/5, 1/9)", "equivalent_wavevectors": 4, "frequency_cm-1": 79, "speed_km_per_s": 6.0, "lifetime_ps": 10, "percent_of_heat": 3.5}, {"branch": 2, "at": "q = (1/7, 0, 1/9)", "equivalent_wavevectors": 4, "frequency_cm-1": 50, "speed_km_per_s": 3.9, "lifetime_ps": 22, "percent_of_heat": 3.3}, {"branch": 2, "at": "q = (0, 0, 1/9)", "equivalent_wavevectors": 2, "frequency_cm-1": 31, "speed_km_per_s": 4.2, "lifetime_ps": 41, "percent_of_heat": 3.3}, {"branch": 3, "at": "q = (0, 1/5, 0)", "equivalent_wavevectors": 2, "frequency_cm-1": 59, "speed_km_per_s": 6.2, "lifetime_ps": 12, "percent_of_heat": 2.8}, {"branch": 1, "at": "q = (0, 1/5, 0)", "equivalent_wavevectors": 2, "frequency_cm-1": 39, "speed_km_per_s": 4.1, "lifetime_ps": 24, "percent_of_heat": 2.5}, {"branch": 2, "at": "q = (1/7, 1/5, 1/9)", "equivalent_wavevectors": 8, "frequency_cm-1": 55, "speed_km_per_s": 3.2, "lifetime_ps": 14, "percent_of_heat": 2.5}], "heat_capacity_weighted_anharmonic_linewidth_percent_of_frequency": 3.9, "cubic_forces_at_classical_thermal_displacements_percent_of_harmonic": 17, "four_phonon_percent_of_heat_carrying_phonons_scattering": 9, "tunnelling_percent_of_conductivity": 19}, "structure": {"cell": {"a": 5.307, "b": 7.444, "c": 5.247}, "sites": [["Gd", "4c", 0.0397, 0.25, 0.491], ["Al", "4a", 0, 0, 0], ["O", "4c", 0.4849, 0.25, 0.5742], ["O", "8d", 0.2147, 0.5394, 0.7152]], "relaxed_in": "r²SCAN", "starting_structure": "a measured one from the Crystallography Open Database"}, "ground_state": {"method": "r²SCAN", "program": "dft", "energy_above_hull_meV_per_atom": 0, "magnetic_order": "antiferromagnetic"}, "notes_on_the_results": {"notes": ["The conductivity would be 8% higher without four-phonon scattering, and unchanged in the relaxation-time approximation.", "Our own correction for the longest sound waves, which phono3py's mesh samples poorly, gives 14% of the conductivity.", "A separate calculation of its harmonic spectrum, by frozen waves, found no imaginary mode at its own wavevectors."]}, "run_times": {"this_property": ["Drawing of randomly displaced supercells: 2 s on 4 vCPUs (AMD EPYC).", "r²SCAN single point, 74 runs (spin-polarised): from 40 s (60 atoms, 2×2×2 k-mesh) to 11 min (100 atoms, 4 k-points) on 16 vCPUs, summing to 2.5 h.", "PBEsol single point, 2 runs (20 atoms, spin-polarised): 57 s (54 k-points) and 2.0 min (200 k-points) on 4 vCPUs (Intel Xeon).", "PBEsol relaxation (20 atoms, 54 k-points, spin-polarised, 7 steps): 70 s on 16 vCPUs (Intel Xeon).", "PBEsol single point with band energies, 3 runs (20 atoms, 200 k-points, spin-polarised): from 23 s (bands at 21 k-points) to 51 s (bands at 81 k-points) on 16 vCPUs, summing to 1.9 min.", "PBEsol DFPT permittivity and Born charges with their ground state (20 atoms, 54 k-points, 96-point k-mesh for the field's response in a reduced basis, spin-polarised): 1.9 min on 16 vCPUs (AMD EPYC).", "phono3py and FourPhonon, phonon Boltzmann transport with three-phonon scattering and randomly sampled four-phonon processes, after a fit of force constants to given forces (20 atoms, 315 three-phonon q-points): 4.5 min on 16 vCPUs (AMD EPYC).", "Together these used 43 vCPU-hours."]}}